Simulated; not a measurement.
{"formula": "CuMgZn2Se4", "space_group": "I-42m", "property": "relaxed structure and formation energy", "method": {"name": "r²SCAN", "program": "dft", "known_error": "On compounds other than oxides and halides in our tests, it missed measured formation enthalpies by 0.06 eV per atom and volumes by 1.6% on average. Its competing phases and elements may have used any of our builds. Put on one zero, their energies agreed within 0.13 meV per atom in nine of ten, but about one magnetic run in fifty ended in another state."}, "notes": ["A learned potential took the relaxation's first steps, and DFT finished it. No distortion of lower symmetry was looked for, except any that an order of spins or orbitals brings, so the crystal may be unstable against one.", "The hull is built from a list of measured and predicted phases of these elements, in the same method. Most of those were relaxed by a learned potential and then loosely by DFT, which in a few left the potential's cell as it was.", "In our tests the cohesive energies of 22 transition metals missed by 0.4 eV per atom on average, and a compound carries its elements' errors in proportion.", "The states at the Fermi level are averaged over about 0.1 eV.", "Our list of phases has no other structure of this formula, so none was compared."], "values": {"formation_energy_eV_per_atom": -0.769, "energy_above_hull_meV_per_atom": 76, "cohesive_energy_eV_per_atom": 3.1, "band_gap_eV": 0.0, "states_at_fermi_level_per_eV_per_atom": 0.65, "unenhanced_sommerfeld_coefficient_mJ_per_K2_per_mol_of_atoms": 1.53, "density_g_per_cm3": 4.82, "volume_Å3_per_atom": 23.01, "magnetic_order": "none", "dimensions_of_bonding": 3, "is_polar": false, "nearest_neighbours_Å": {"Cu–Se": 2.4, "Zn–Se": 2.45, "Mg–Se": 2.56}, "neighbours": {"Cu": "4 Se at 2.40 Å [CuSe₄ tetrahedron, angles 104 to 112°]", "Mg": "4 Se at 2.56 Å [MgSe₄ tetrahedron]", "Zn": "4 Se at 2.45 Å [ZnSe₄ tetrahedron]", "Se": "1 Cu at 2.40 Å, 2 Zn at 2.45 Å and 1 Mg at 2.56 Å"}, "shortest_distances_of_other_pairs_Å": {"Cu–Mg": 3.99, "Zn–Zn": 3.99}, "lowest_mixture_of_other_formulas": [{"formula": "ZnSe", "space_group": "F-43m", "share_of_atoms": 0.5, "formation_energy_eV_per_atom": -0.851, "structure_is_from": "the Materials Project"}, {"formula": "CuSe", "space_group": "P-3m1", "share_of_atoms": 0.25, "formation_energy_eV_per_atom": -0.203, "structure_is_from": "our own calculations"}, {"formula": "MgSe", "space_group": "P6_3mc", "share_of_atoms": 0.25, "formation_energy_eV_per_atom": -1.473, "structure_is_from": "the Materials Project"}], "energy_above_that_mixture_meV_per_atom": 76}, "structure": {"cell": {"a": 5.645, "c": 11.55}, "sites": [["Cu", "2a", 0, 0, 0], ["Mg", "2b", 0, 0, 0.5], ["Zn", "4d", 0, 0.5, 0.25], ["Se", "8i", 0.2371, 0.2371, 0.1273]], "relaxed_in": "r²SCAN", "before_relaxation": {"source": "a calculated one from the Alexandria database", "space_group": "I-42m", "cell": {"a": 5.716, "c": 11.654}, "sites": [["Cu", "2a", 0, 0, 0], ["Mg", "2b", 0, 0, 0.5], ["Zn", "4d", 0, 0.5, 0.25], ["Se", "8i", 0.2371, 0.2371, 0.1267]]}}, "notes_on_the_results": {"notes": ["Through its 4 Se, Cu shares corners with 4 Mg and 8 Zn. Through its 4 Se, Mg shares corners with 4 Cu and 8 Zn. Through its 4 Se, Zn shares corners with 4 Cu, 4 Mg and 4 Zn (Zn–Se–Zn 109°).", "The formation energy is relative to fcc Cu, hcp Mg, hcp Zn and trigonal Se.", "The MgSe in the mixture lies 11 meV per atom below a measured form, which is in space group Fm-3m (COD 9008673).", "Weak moments appear on a coarse mesh of k-points, but not on the finest."]}, "run_times": {"relaxation_and_ground_state": ["The learned potential PET-MAD, first guess at the structure, which DFT may not use (8 atoms): 15 s on 4 vCPUs (AMD EPYC).", "r²SCAN single point, 9 runs: from 10 s (8 atoms, 200 k-points, light settings) to 54 s (8 atoms, 600 k-points, spin-polarised) on 4 vCPUs (AMD EPYC), summing to 4.2 min.", "r²SCAN single point (16 atoms, 128 k-points, spin-polarised, light settings): 15 s on 16 vCPUs (AMD EPYC).", "r²SCAN relaxation, 2 runs (8 atoms, 200 k-points, spin-polarised, 5 steps): 18 to 22 s each on 16 vCPUs (AMD EPYC).", "r²SCAN single point with band energies (8 atoms, 245 k-points, bands at 114 k-points): 25 s on 4 vCPUs (AMD EPYC).", "Together these used 34 vCPU-minutes."]}}